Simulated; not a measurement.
{"property": "capture of carriers at a defect's level", "host": "zinc-blende GaP", "formula": "GaP", "space_group": "F-43m", "defect": "Ge on a site of P", "symbol": "Ge_P", "level": "(0/-1)", "series": ["Capture at the levels of Ge_P in zinc-blende GaP", "Capture at the (0/-1) level of Ge_P in zinc-blende GaP, alone and with a neighbouring defect", "Capture at the (0/-1) level of defects on a site of P in zinc-blende GaP", "Capture at the (0/-1) level of Ge on an anion's site, in several hosts"], "method": "Every value is calculated by DFT, and not measured, in our plane-wave PAW DFT code. Each is under its method's name: the screened hybrid HSE06; DD-r²SCAN, which is r²SCAN with a share of 1/ε∞ = 0.107 of unscreened exact exchange; the middle-range hybrid HISS; or plain r²SCAN, whose gap is too narrow. The cell has 216 sites, on r²SCAN's lattice, with one mean-value k-point and smooth cutoffs centred on 300 eV (HSE06 and HISS) and 360 eV (DD-r²SCAN and r²SCAN). Each charge's start came from a search of many sites, shapes and spins in r²SCAN and HSE06. HSE06 relaxed those starts. To find two states that a downhill path joins, one charge's structure is then given the other charge and relaxed. Each method relaxed both states at those spins, and followed each along the line through the minima, with closed shells kept unpolarised. Lower electronic states were searched for at both minima's structures, and not at the other points. The points take a looser SCF tolerance than the default, which moved a test's energy by under 0.2 meV. Where the carrier leaves its orbital on the defect, the difference of the two curves is extended as a straight line. Levels have Kumagai and Oba's correction (Phys. Rev. B 89, 195205), and count from that method's own band edges. The ions beyond the cell are added, as a second vibration that a point charge displaces, to the relaxation energies, Huang–Rhys factors, light, barriers and cross-sections. Cross-sections follow Alkauskas, Yan and Van de Walle (Phys. Rev. B 90, 075202), on each method's anharmonic curves. All take HSE06's electron–phonon coupling with the bands within 26 meV of the edge, uncorrected for the cell's charge, and a point charge's Sommerfeld factor at HSE06's harmonic mean mass. That analysis is by our own code. There is no spin–orbit coupling, dispersion term, vibrational entropy or narrowing of the gap by vibrations.", "lab_check": {"result": "This kind missed most of the marks that were set before it was compared with measurements. Only its levels passed. The figures are HSE06's, mostly for Si, Ge and GaN, and no gate oxide or silicon nitride was checked.", "levels": "Passed in HSE06 and DD-r²SCAN, and missed in the other two. 55 of 57 were found, and missed by 0.13 eV on average (10% of the gap), and by up to 0.67. DD-r²SCAN's missed by 0.13, HISS's by 0.18 and r²SCAN's by 0.28. Differences within a host missed by 0.14 eV, which is 90% of their mean size, though those over 0.2 eV had the right sign in 93% of pairs. The only three in oxides (Ga₂O₃ and ZnO) were all about 0.4 eV too shallow (34 to 71% of their depth). HSE06's gaps of GaN and AlN are 8% too narrow, and the other hybrids' 5 to 16% too wide. Oxides' gaps may be further off.", "relaxation_energies": "Missed. 20 were too large by 0.17 eV on average (53% of the measured mean), as an offset and not a factor, and the other hybrids' were larger still. In GaN about 0.07 eV of that comes from how the measured ones are defined. Changes within a host were good to 28%, and those over 0.1 eV had the right sign in 96% of pairs. Ten phonon energies were 37% too low, largely as they leave out the ions beyond the cell.", "light": "Missed. All 16 energies were too low, by 0.45 eV on average (17%; DD-r²SCAN's missed by 12% and HISS's by 11%) and by up to 1.3 in ZnO, though changes over 0.2 eV within a host all had the right sign. Ten widths in GaN were within 11% on average, but their order was unreliable.", "cross_sections": "Missed badly. 30 of 44 got a value. The 16 that release under three times their relaxation energy were off by a median factor of 10, and by up to 10⁵. The other 14 were off by a median factor of about 6,000, and by up to 10¹⁰ or more, nearly all too low, as were all 7 at attractive centres.", "barriers": "Missed. The cross-sections' own had a value for only 11, which missed by 0.02 eV on average, or as much as their size. Of the 16 classical barriers on the curves, 8 were under 0.1 eV, and the rest were 0.12 to 2.3 eV. So a high barrier or a small cross-section here doesn't show that the real capture is slow."}, "known_error": "A random sample, of 69 levels of 25 defects, was repeated in HSE06 in a cell about twice as large, at one k-point. In gaps over 2 eV the levels moved by 0.3% of the gap on average, the relaxation energies by 1.5% of their mean and the barriers by 5% of theirs. In narrower gaps those were 1.3%, 7% and 27%, the last mostly in a few cases. Cross-sections typically moved under twofold, but at worst by over 10⁵ (in Ge). By the later, fuller set of those repeats, about one in nine distances between the minima, and one in seven Huang–Rhys factors, moved by 10% or more. Searching 26 crossings in all coordinates changed their barriers by about 20% of their mean, and lowered 5 by over 0.1 eV. In a small cell, VASP's HSE06 repeated 172 sums of the two relaxation energies to 0.3% of their mean in the wider gaps, and to 0.5% in the narrower. In one more it ended in another electronic state, and was 55% higher. A barrier that rests on an extended curve is rough. Searching 47 defects again, with three times the random moves, found a state that was over 0.1 eV lower at 5 of their 154 stable charges (3%), all in oxides.", "definitions": "Q is the mass-weighted distance along the straight line from the higher charge's minimum (x = 0) to the lower's (x = 1). A charge's relaxation energy is its energy at the other's structure above its own minimum. Its phonon energy is from the cell's curvature along Q about that minimum, and its Huang–Rhys factor counts the phonons in its relaxation. A barrier on the curves is the least classical energy at which the two states meet, with the carrier at its band's edge. Tunnelling or a crossing off the line can make a real activation energy far lower, and a repulsive centre's field adds to it. Marcus's is (released − λ)²/4λ, for the mean relaxation energy λ, where the two are within twofold. A capture is inverted if it releases more than the final charge's relaxation energy. Light's energies are vertical ones, between the level and that band's edge. They're given where they lie in the gap and both charges keep the carrier on the defect, and don't show that it glows. A width is at half height, for a Gaussian. It takes one vibration along the line for all those in the cell, and so is narrower than they would give wherever soft and stiff ones both take part. A cross-section is for direct capture by many phonons alone, into one final structure, and is the coefficient over √(3kT/m), with the density-of-states mass. It leaves out capture through excited or hydrogen-like states, other vibrations, Auger capture and light, so a real one can be far larger. The carrier is taken to be in its band, though many oxides trap holes by themselves. A host's atom between the sites, with an empty site beside it, has sometimes just swung aside by about 1 Å, with its bonds whole. A small v is a vacancy.", "notes_with_values_in_HSE06_unless_they_name_another_method": ["Some of these results are doubtful; see the notes after them."], "band_gap_eV": {"HSE06": 2.26, "DD-r²SCAN": 2.35, "HISS": 2.54, "r²SCAN": 1.85}, "level_above_valence_band_eV": {"HSE06": 0.28, "DD-r²SCAN": 0.32, "HISS": 0.38, "r²SCAN": 0.15}, "distance_between_the_minima_u½Å": {"HSE06": 1.65, "DD-r²SCAN": 1.47, "HISS": 1.91, "r²SCAN": 0.99}, "longest_move_of_an_atom_Å": {"HSE06": 0.09, "DD-r²SCAN": 0.08, "HISS": 0.12, "r²SCAN": 0.05}, "part_of_each_relaxation_energy_from_ions_beyond_the_cell_eV": 0.02, "states": [{"charge": 0, "net_spin_μB": 1, "structure_in_HSE06": "One Ge lies on a 4-fold site of P, with 4 Ga at 2.39 to 2.52 Å.", "relaxation_is_a_rough_one_from_an_extended_curve_in": "HSE06, DD-r²SCAN and HISS", "relaxation_energy_eV": {"HSE06": 0.15, "DD-r²SCAN": 0.12, "HISS": 0.21, "r²SCAN": 0.06}, "phonon_energy_meV": {"HSE06": 19, "DD-r²SCAN": 18, "HISS": 21, "r²SCAN": 18}, "Huang_Rhys_factor": {"HSE06": 7.3, "DD-r²SCAN": 5.9, "HISS": 9.5, "r²SCAN": 2.6}}, {"charge": -1, "net_spin_μB": 0, "structure_in_HSE06": "One Ge lies on a 4-fold site of P, with 4 Ga at 2.38 Å.", "relaxation_energy_eV": {"HSE06": 0.22, "DD-r²SCAN": 0.18, "HISS": 0.33, "r²SCAN": 0.09}, "phonon_energy_meV": {"HSE06": 25, "DD-r²SCAN": 25, "HISS": 28, "r²SCAN": 24}, "Huang_Rhys_factor": {"HSE06": 8.1, "DD-r²SCAN": 6.6, "HISS": 11.0, "r²SCAN": 3.2}}], "electron_capture": {"reaction": "Ge_P(0) + e⁻ → Ge_P(-1)", "centre": "neutral", "energy_released_eV": {"HSE06": 1.98, "DD-r²SCAN": 2.04, "HISS": 2.16, "r²SCAN": 1.7}, "barrier_rests_on_an_extended_curve_in": "HSE06, DD-r²SCAN, HISS and r²SCAN", "Marcus's_barrier_eV": {"HSE06": "over 2.5", "DD-r²SCAN": "over 2.5", "HISS": "over 2.5", "r²SCAN": "over 2.5"}, "emitted_light_eV": {"HSE06": 1.76, "DD-r²SCAN": 1.86, "HISS": 1.83, "r²SCAN": 1.61}, "its_width_at_0_K_eV": {"HSE06": 0.2, "DD-r²SCAN": 0.18, "HISS": 0.24, "r²SCAN": 0.13}, "absorbed_light_that_frees_the_carrier_eV": {"r²SCAN": 1.76}, "doubts_on_the_cross_section": "In HSE06 the capture releases over three times its relaxation energy, where one vibration gives far too little, and other routes usually take over. The coupling along the line is very weak, as it is where symmetry forbids it, so other vibrations, or a band just past the edge, may carry the capture.", "direct_multiphonon_cross_section_at_300_K_cm²": {"HSE06": "under 1e-24", "DD-r²SCAN": "under 1e-24", "HISS": "under 1e-24", "r²SCAN": "under 1e-24"}, "in_HSE06": {"coupling_eV_per_u½Å": 0.0015, "coupling_taken_at": "Ge_P(0)", "Sommerfeld_factor_at_300_K": 1.0}}, "hole_capture": {"reaction": "Ge_P(-1) + h⁺ → Ge_P(0)", "centre": "attractive", "energy_released_eV": {"HSE06": 0.28, "DD-r²SCAN": 0.32, "HISS": 0.38, "r²SCAN": 0.15}, "barrier_rests_on_an_extended_curve_in": "HSE06, DD-r²SCAN, HISS and r²SCAN", "barrier_on_the_curves_eV": {"HSE06": 0.03, "DD-r²SCAN": 0.09, "HISS": 0.05, "r²SCAN": 0.04}, "Marcus's_barrier_eV": {"HSE06": 0.01, "DD-r²SCAN": 0.05, "HISS": 0.01, "r²SCAN": 0.02}, "emitted_light_eV": {"r²SCAN": 0.09}, "absorbed_light_that_frees_the_carrier_eV": {"HSE06": 0.5, "DD-r²SCAN": 0.49, "HISS": 0.71, "r²SCAN": 0.24}, "doubts_on_the_cross_section": "A value over 6.4e-14 cm² passes what s-wave scattering allows at 300 K, so it only shows that the capture is very fast.", "direct_multiphonon_cross_section_at_300_K_cm²": {"HSE06": 4.8e-13, "DD-r²SCAN": 1.1e-13, "HISS": 3.7e-13, "r²SCAN": 2.6e-13}, "its_range_among_the_hybrids_in_decades": 0.6, "in_HSE06": {"coupling_eV_per_u½Å": 0.057, "coupling_taken_at": "Ge_P(0)", "Sommerfeld_factor_at_300_K": 6.8, "coefficient_at_300_K_cm³_per_s": 6.9e-06, "cross_section_cm²": {"150 K": 7e-13, "450 K": 3.8e-13}, "its_activation_energy_near_300_K_eV": -0.01}}, "agreement_between_methods": {"the_level_lies": {"in the gap's lower half": "HSE06, DD-r²SCAN, HISS and r²SCAN"}, "the_lower_barrier_on_the_curves_is": {"the hole's": "HSE06, DD-r²SCAN, HISS and r²SCAN"}, "the_electron's_capture_is": {"inverted": "HSE06, DD-r²SCAN, HISS and r²SCAN"}, "the_hole's_capture_is": {"inverted": "HSE06, DD-r²SCAN, HISS and r²SCAN"}, "range_of_λ_among_the_hybrids_as_percent_of_its_mean": 61}, "atoms_in_HSE06": {"orbital_that_takes_the_carrier": "By Löwdin's projections at x = 0.5 and one k-point, which can make like atoms differ, it has 20% on Ge1 (mostly p) and 10% on Ga4 (mostly p), and 17% on the half of the atoms that is furthest from the defect.", "bonds_and_near_distances_that_change_most_Å_from_0_to_-1": ["Ga4–Ge1 2.525 → 2.376", "Ga5–P1 2.377 → 2.342", "Ga6–P2 2.375 → 2.342", "P3–Ga4 2.339 → 2.370", "Ga7–P3 2.368 → 2.342", "Ga3–Ge1 2.402 → 2.376"], "columns": "atom | place at x = 0, in Å from the defect's middle | move to x = 1, in Å | moments at x = 0 and 1, in μB | Bader charges likewise", "nearest_atoms": ["Ge1 | 0.00 0.00 0.00 | 0.03 0.04 -0.04 | 0.24 0.00 | -0.43 -0.47", "Ga1 | 1.44 -1.35 1.35 | -0.04 0.01 -0.01 | 0.01 0.00 | 0.79 0.78", "Ga2 | -1.34 1.48 1.34 | -0.01 -0.07 -0.01 | 0.02 0.00 | 0.79 0.78", "Ga3 | -1.34 -1.34 -1.48 | -0.01 0.00 0.07 | 0.03 0.00 | 0.79 0.78", "Ga4 | 1.43 1.47 -1.47 | -0.03 -0.06 0.06 | 0.13 0.00 | 0.81 0.78", "P1 | 2.75 2.76 -0.02 | 0.02 0.02 -0.03 | 0.05 0.00 | -0.95 -0.97", "P2 | 2.75 0.02 -2.77 | 0.02 0.03 -0.02 | 0.05 0.00 | -0.95 -0.97", "P3 | 0.01 2.78 -2.78 | 0.04 0.00 0.00 | 0.03 0.00 | -0.96 -0.97", "Ga5 | 4.12 4.13 -1.40 | 0.01 0.01 0.01 | 0.02 0.00 | 0.96 0.96", "Ga6 | 4.12 1.40 -4.13 | 0.01 -0.01 -0.01 | 0.02 0.00 | 0.96 0.96", "Ga7 | 1.39 4.14 -4.14 | 0.00 0.00 0.00 | 0.01 0.00 | 0.96 0.96"]}, "curves_in_HSE06": {"columns": "x | Q in u½Å | the cell's energy in eV above its own minimum, of Ge_P(0) | of Ge_P(-1). Brackets mark a point that the curve leaves out, as one charge's electrons are changing their state there or before it, and a dash one that wasn't obtained.", "points": ["-4.74 | -7.82 | 2.575 | (4.523)", "-3.43 | -5.66 | 1.387 | 2.975", "-2.24 | -3.69 | 0.599 | 1.730", "-1.13 | -1.86 | 0.152 | 0.809", "0.00 | 0.00 | 0.000 | 0.194", "0.25 | 0.41 | 0.007 | 0.112", "0.50 | 0.83 | 0.027 | 0.051", "0.75 | 1.24 | (0.059) | 0.013", "1.00 | 1.65 | (0.103) | 0.000", "1.83 | 3.02 | (0.298) | 0.156", "2.60 | 4.29 | – | 0.630", "3.32 | 5.48 | – | 1.434", "4.02 | 6.63 | – | 2.643"]}, "host_crystal": {"primitive_cell_Å": ["2.7260 -2.7260 0.0000", "-2.7260 0.0000 -2.7260", "2.7260 2.7260 0.0000"], "supercell_matrix": [[-3, -6, -3], [-3, 0, 3], [-3, 0, -3]], "nearest_image_Å": 16.4, "means_over_directions_in_r²SCAN": {"optical_permittivity": 9.38, "static_permittivity": 11.4, "mean_longitudinal_optical_phonon_meV": 49}, "masses_of_one_band_and_valley_in_HSE06": {"electron": {"density_of_states": 0.38, "harmonic_mean": 0.3}, "hole": {"density_of_states": 0.66, "harmonic_mean": 0.23}}}, "notes_on_the_results": {"notes_with_values_in_HSE06_unless_they_name_another_method": ["In r²SCAN the carrier's orbital reaches across much of the cell, so its values may depend on the cell's size.", "In this host bonds that should be equal can come out slightly unequal. "]}, "run_times": ["HSE06 relaxation and search for lower electronic states in our DFT code, 3 runs (216 atoms): 21 to 33 s each on one H100.", "HSE06 in our DFT code: both charges' relaxations, the points of both curves, and the searches for lower electronic states (216 atoms): 223 s on one H100.", "HSE06 relaxation of the perfect supercell, and band edges in the primitive cell, in our DFT code (216 atoms): 12 s on one H100.", "HSE06 electron–phonon couplings with the band edges in our DFT code (216 atoms): 248 s on one H100.", "DD-r²SCAN in our DFT code: both charges' relaxations, the points of both curves, and the searches for lower electronic states (216 atoms): 305 s on one H100.", "DD-r²SCAN relaxation of the perfect supercell, and band edges in the primitive cell, in our DFT code (216 atoms): 23 s on one H200.", "HISS in our DFT code: both charges' relaxations, the points of both curves, and the searches for lower electronic states (216 atoms): 282 s on one H100.", "HISS relaxation of the perfect supercell, and band edges in the primitive cell, in our DFT code (216 atoms): 26 s on one H100.", "r²SCAN in our DFT code: both charges' relaxations, the points of both curves, and the searches for lower electronic states (216 atoms): 1,363 s on 32 vCPUs (AMD EPYC 9755).", "r²SCAN relaxation of the perfect supercell, and band edges in the primitive cell, in our DFT code (216 atoms): 112 s on 32 vCPUs (Intel Xeon)."]}